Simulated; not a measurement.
{"formula": "Rh2BiSb", "space_group": "P2_1/c", "property": "electric field gradients and quadrupole couplings", "method": {"name": "r²SCAN", "program": "dft", "known_error": "In our tests on 74 crystals, 83 quadrupole couplings of various elements lay typically 10% from the measured ones, and within 25% four times in five, though small ones can be far off."}, "notes": ["The gradients are for atoms at rest. Vzz is the tensor's principal value of largest size. A coupling is the size of eQVzz/h, for the isotope's tabulated quadrupole moment Q (Stone, IAEA, INDC(NDS)-0833, 2021, and for Bi arXiv:2503.19488). A site's number counts its element's sites in the structure's order. The gradients are calculated with harder PAW data than usual, which can change the gradients at elements other than Bi by about a tenth.", "Spin–orbit coupling is left out, which can move the gradients at and beside Bi and Sb. In our tests it moved some heavy elements' by next to nothing, and Bi's in Bi₂Se₃ by over half."], "caution": "Some of these results are doubtful; see the notes after them.", "values": {"sites": {"Rh1": {"Vzz_1e21_V_per_m2": -3.67, "asymmetry": 0.34}, "Rh2": {"Vzz_1e21_V_per_m2": -3.62, "asymmetry": 0.21}, "Bi": {"Vzz_1e21_V_per_m2": 23.7, "asymmetry": 0.39, "Vzz_axis": "at 72° to its shortest bond (to Rh)", "isotope": "209Bi", "quadrupole_coupling_size_MHz": 242, "highest_NQR_line_MHz": 39.9}, "Sb": {"Vzz_1e21_V_per_m2": 8.64, "asymmetry": 0.67, "isotope": "121Sb", "quadrupole_coupling_size_MHz": 113, "highest_NQR_line_MHz": 31.7}}}, "structure": {"cell": {"a": 8.092, "b": 6.997, "c": 5.665, "beta": 90.02}, "sites": [["Rh", "4e", 0.1097, 0.2347, 0.0037], ["Rh", "4e", 0.3593, 0.7378, 0.4946], ["Bi", "4e", 0.3746, 0.0878, 0.2644], ["Sb", "4e", 0.1248, 0.5776, 0.2309]], "relaxed_in": "r²SCAN", "starting_structure": "a calculated one from the Alexandria database"}, "ground_state": {"method": "r²SCAN", "program": "dft", "energy_above_hull_meV_per_atom": 2, "magnetic_order": "none"}, "notes_on_the_results": {"notes": ["By Löwdin's projections, Bi's p orbital along the axis of Vzz holds 0.98 electrons, and the two across it 1.07 each on average. These counts move charge from anions to cations, so they compare only between sites with like neighbours, and to about 0.03 electron. In our tests an imbalance of under 0.2 electron followed the gradient poorly.", "At Rh1, Rh2 and Sb, a coarser mesh of k-points may change the gradient by up to a quarter, or by 0.04 × 10²¹ V/m² where it is small."]}, "run_times": {"this_property": ["r²SCAN single point with electric field gradients, 2 runs (16 atoms, 800 eV cutoff): 54 s (288 k-points) and 1.8 min (588 k-points) on 16 vCPUs (AMD EPYC).", "r²SCAN single point (16 atoms, 288 k-points): 41 s on 16 vCPUs (Intel Xeon).", "Together these used 55 vCPU-minutes."]}}